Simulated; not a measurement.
{"film": "IrAl", "face": "IrAl(110)", "precursor": "Ir(CH2CHCH2)(CO)3", "co_reactants": ["AlH(CH3)2"], "about": "A calculated cycle of thermal atomic layer deposition (ALD), in growth on one face of the film itself, so it says nothing of nucleation on another material. Its values are calculated, and use a measurement only where they say so. The precursor and the process may never have been tried, and volatility wasn't calculated. * marks an adsorbed species, (g) a gas and (s) a solid. Formulas show which atoms are joined, and no multiple bonds.", "caveat": "In rev-vdW-DF2's tests of this slab with Cl, CO and an adatom, a finer k-mesh than the energies' moved an energy of adsorption by up to 0.04 eV (2.2%), a wider cell (where the site was the same) by 0.02 eV (1.0%), and more held layers by 0.08 eV (4.1%), where the percentages are of those energies' mean size.", "series": ["Thermal ALD on IrAl(110) with AlH(CH3)2, in which the metal's precursor changes", "Thermal ALD on IrAl(110) from Ir(CH2CHCH2)(CO)3, in which the co-reactant changes", "Thermal ALD from Ir(CH2CHCH2)(CO)3 and AlH(CH3)2, in which the film or its face changes"], "conditions": "Ir(CH2CHCH2)(CO)3 at 10 Pa for 2 s, then AlH(CH3)2 at 100 Pa for 10 s, each followed by 5 s in vacuum. Single AlH(CH3)2 units are in equilibrium with larger molecules, which are taken to land as such units with no barrier.", "method": {"slab": "The slab was cut from the crystal at rev-vdW-DF2's lattice (a = 3.006 Å), and is 6.5 Å thick, with its lowest 50% of atoms held and Al and Ir outermost. In rev-vdW-DF2 it had the lowest surface energy, by only 1 to 3%, of 8 endings of 5 low-index faces that aren't polar, each in its smallest cell, at chemical potentials midway between those of the film's equilibria with its two neighbouring solids.", "dft": "Plane-wave PAW DFT in our DFT code. Each adsorbed fragment and each step was calculated alone on a slab about 11 to 14 Å wide. Learned potentials proposed poses and paths, and rev-vdW-DF2 gave the structures and the adsorbates' harmonic vibrations. r²SCAN+rVV10, optB88-vdW and RPBE are single points on those. optB88-vdW is close kin to rev-vdW-DF2, so their agreement shows little. RPBE has no dispersion, and can leave a molecule unbound on those structures, which acts as a false barrier to its landing, so its kinetics means little for bulky precursors.", "network": "The steps were listed by rule: the loss of each ligand, the scissions of small fragments, chosen transfers of H and of ligands, and the ways to volatile products. A step outside that list may be faster. A metal complex or silane that any of our cycles doses is taken only in the pose in which it lands, even where a step makes it on the face. Some have a form that is lower by 0.2 to about 2 eV, so such a step can be far too slow. A larger ligand breaks down only by the one or two routes that a rough search with the learned potential PET-MAD found easiest, and takes H in one order. That choice matters: for one Ru precursor, adding other cycles' carbon fragments cut the growth 7 to 600 times, and the precursor's own deposition thousands of times. The co-reactant by itself runs on all this cycle's steps, which depend on the precursor's ligands, so its own deposit, and whether growth counts as self-limited, can differ greatly between cycles on one face.", "rates": "Harmonic transition-state theory, on the adsorbates' own modes less a saddle's lowest, with those under 50 cm⁻¹ raised to that, and ideal gases with their full entropy. There's no tunnelling, and equivalent paths count once. Diffusion and a molecule's landing in its adsorbed state are assumed to have no barrier. An atom joins or leaves a solid, with no barrier, as a bare adatom. On a flat face a lone one usually lies well above the solid, so the last ligand may leave more easily at a real step or island. A metal atom can also do so with one of the face's O, as at a kink, and in a further run with one halogen. Either can give etching, which may or may not be real. Where DFT's layers of a compound film's own elements, or of Al or Zn, gather into islands, atoms also pass straight between those and the solids, which can speed etching as well as growth, though a step's values are a lone adatom's. Other atoms first have to leave theirs.", "simulation": "Our own mean-field rate equations, with 15 sites a nm² and nothing fitted to measurements, ran from the clean face for up to 100 cycles. Residues can go on building up for thousands, so even a growth that isn't marked as still changing may later fall, or stop. By-products never return, one with a metal, Si or B but no C or H leaves no faster than its vapour pressure in that functional allows (where it isn't also a reactant, and the calculated solids and 100 Pa of O2 can make it up; RPBE's is often many powers of ten above the others', and can give false etching), and the face keeps its structure. In a cycle, residues stay on top and block the face, and a solid that their chemical potentials favour is only noted. The precursor was also run by itself, on the steps that all its cycles on this face share, and once more with its metal's carbides, nitrides, oxides and phosphides free to grow and one atomic layer of the film within reach. Any carbon of its own can also become graphite, with no barrier, in a third such run, and in no other. In those three its own O, and its N except on a nitride, are crowded as its other fragments are. No other solid has a surface of its own, so the model can miss the growth of an oxide that ends a real window. The cycles ended sooner only where they repeated exactly, or were very slow to integrate. Any others are marked as still changing if their deposit varied by over 5% plus 0.005 atoms a nm² in the last 30, unless they swing. A swing's mean can depend on the time steps. The metal and each calculated compound of the film's two elements can grow, with no barrier to nucleation or to mixing, though a bare metal atom reaches a compound only through its pure solid, and one atomic layer of the earlier film can react in each cycle, or in the whole of a reactant's run by itself. Many windows rest on that depth. Bare foreign adatoms that are under 1e-20 a site name no solid, unless the face also holds islands of them, or bare carbon chains.", "crowding": "A fragment's binding weakens as in DFT's layers of it, or of one with the same two or more atoms other than H, and steeply beyond the densest, which a small cell can make too sharp for a large ligand. Any other, and NH3, is raised by the layer's spreading pressure times its van der Waals footprint, and if it's volatile by at most its binding. Any attraction in DFT's layers is left out, unless single atoms gather into islands. A gas with a calculated vapour pressure counts as volatile above 1e-4 Pa, a sharp switch that can itself start or stop the growth. Only this cycle's own layers lend their curves, so another cycle on this face may crowd the same fragment differently. A molecule that may lie on top of the layer takes almost no room, so one that evaporates slowly can pile up past a layer. A metal complex's saddle is raised as its reactants are, and any other by the mean of its two sides. There are no hydrogen bonds between unlike species, so NH3 and H2O are hindered too much. In 5678 of our rev-vdW-DF2 calculations of a fragment or a saddle in a layer of another, made after this rule was chosen, the mean rise was 0.52 eV, and 0.80 eV by this rule, whose mean error was 0.50 eV (77% of the rises' mean size). 40% of those layers were of O, CO, Cl or F, and 75% on pure metals. A full layer can jam, since a step's products need their whole size in it, which can give a false lack of growth. Growth can be very sensitive to those sizes: making one residue 7% smaller cut one cycle's a hundredfold, and giving fragments that differ only in H their own sizes, in place of one, moved some onsets by over 200 K, in several functionals alike. The model also assumes that H crowds only H, that bare metal atoms crowd only each other, that a co-reactant's own O, N, halogen, Si, B, Al or Zn species crowd only each other (but for O beside a halide or oxide precursor), and that all the rest crowd each other. In DFT's layers those groups do crowd each other. The assumption stands in for a real layer's defects and for reactions on top of it, so the groups' amounts can add up to more than a real face holds. One further run has a single group. Where a layer was calculated in two cells, and its lone fragment binds more strongly in the wider one than in the narrower, that gain is left out, as is any smaller repulsion."}, "checks_against_measurements": ["This model missed our pass mark against published processes (70% of each outcome right, and temperatures within 50 K, better than guessing their median and 75% in order). So did an earlier version, whose cases guided its changes. It ran at its own doses, on flat faces, and is fitted to no case, but wasn't built blind to any. Growth counted, self-limited or not, at any temperature that the paper tried, unless one foreign solid stayed favoured. The figures are rev-vdW-DF2's. Its new cases are too few for a pass. Of 6 processes that grew the metal, it grew it in 3, but all of those are just old cases with one more dose. In 6 that grew an oxide or a nitride, it grew no metal, but nothing else either. For 7 precursors, its temperatures of decomposition were a mean 219 K from the published ones (42% of the absolute temperature; +162 K with its sign), or 120 K (23%; +40 K) if their carbon can become graphite, against 85 K for guessing their median. Many of the published ones are only upper bounds, and one is disputed. On the old cases, which are no test of the changes, it grew the metal in 19 of the 24 that did (RPBE in 4, and rev-vdW-DF2 in 2 if every adsorbate crowds every other), and wrongly in 3 of the 11 that didn't. It was off by 78 K (16%; +58 K) in 18 lowest reported temperatures of growth, against 47 K for guessing, and by 267 K (50%; +255 K) in 8 of decomposition, or 126 K (24%; +37 K) with graphite, against 86 K. Temperatures outside 50 to 650 °C count as those ends, and without graphite 9 of the 15 precursors didn't decompose below 650 °C. Most of the processes that grew the metal burn the ligands of Ru, Rh or Ir, and none confirms the model's growth from a chloride, or of a silicide or an aluminide.", "Against the tabulated enthalpies of 26 whole reactions of 12 precursors (halides, carbonyls and RuO₄), for each molecule of precursor, the mean absolute error was 1.57 eV (47% of the mean size) in rev-vdW-DF2, 1.59 (47%) in r²SCAN+rVV10, 1.94 (57%) in optB88-vdW and 1.76 (52%) in RPBE. Every one was too far uphill in every method, so the methods' spread doesn't show this error. VASP repeated three of them in all but RPBE, and was a further 0.05 to 0.36 eV uphill (2% to 13% of the error). In rev-vdW-DF2, 93 differences between them of over 0.3 eV (5.1 on average) were 15% off, and 95% had the right sign. So rev-vdW-DF2 missed our pass mark (0.5 eV and 15%). For 3 that burn two precursors' ligands, the mean absolute error was 5.53 eV (8.9% of the mean size) in rev-vdW-DF2, 4.46 (7.1%) in r²SCAN+rVV10, 5.67 (9.1%) in optB88-vdW and 4.88 (7.8%) in RPBE. So rev-vdW-DF2 missed our pass mark (the same).", "Against 15 barriers of small molecules on Ru, Rh, Ir and NiAl, derived from measurements (three are those of functionals that match molecular beams, one of them RPBE), the mean absolute error was 0.41 eV (46% of the mean size) in rev-vdW-DF2, 0.50 (55%) in r²SCAN+rVV10, 0.35 (39%) in optB88-vdW and 0.16 (18%) in RPBE. On average rev-vdW-DF2 put the 7 from the gas 0.56 eV (77%) too low, the 5 splittings on the surface 0.29 eV (31%) too low and the 3 recombinations 0.28 eV (22%) too high. In rev-vdW-DF2, 29 differences between them of over 0.2 eV (0.87 on average) were 58% off, and 86% had the right sign. So rev-vdW-DF2 missed our pass mark (0.2 eV and 25%, with differences under 50% off and 85% right in sign). RPBE met it. Trends between faces are barely tested. No measured case had a halogen, a precursor or a large ligand, or was on Mo or a silicide.", "Against 9 binding energies of H, O and small molecules on Ru, Rh and Ir, derived from measurements, the mean absolute error was 0.33 eV (29% of the mean size) in rev-vdW-DF2, 0.49 (43%) in r²SCAN+rVV10, 0.33 (29%) in optB88-vdW and 0.29 (25%) in RPBE. In rev-vdW-DF2, all of them were too strong. RPBE's error is mostly that of NH₃ and two alkanes, which it binds too weakly or not at all. In rev-vdW-DF2, 7 differences between them of over 0.2 eV (0.61 on average) were 25% off, and 100% had the right sign. So rev-vdW-DF2 missed our pass mark (0.2 eV and 25%, with differences under 50% off and 85% right in sign). Trends between faces are barely tested. No measured case had a halogen, a precursor or a large ligand, or was on Mo or a compound."], "this_network": {"fragments": 62, "steps": {"with a saddle": 92, "with no saddle on their lowest proposed path": 1, "with an estimated top": 3}, "layers": 14}, "how_steps_are_given": "Each functional's list is the reaction energy and the barrier (electronic, in eV), and log10 of the rate constant per second at 200, 300 and 400 °C. All are for the bare face, and count from reactants that lie apart, so crowding changes them. A rate is the constant times each reactant's coverage, and a landing's is for one site at its dose's pressure. The bonds and the prefactor are rev-vdW-DF2's, and the prefactor goes with the electronic barrier at 300 °C. The lists of fastest steps rank only scissions, chosen transfers and desorption, and not additions or most other reverse steps, which may be faster.", "cycle": {"simulation": "rev-vdW-DF2's at 350 °C", "outcome": "unlimited growth, off the film's composition, with solid C favoured; the co-reactant by itself, from the clean face, goes on depositing its own metal", "its last cycle's balance for each Ir atom, to two figures, without traces but with side reactions, which an endless supply of gas can make huge": "Ir(CH2CHCH2)(CO)3(g) + 0.093 [AlH(CH3)2]2(g) + 71 AlH(CH3)2(g) → 0.48 Ir2Al9(s) + 0.037 IrAl3(s) + 66 Al(s) + 0.12 Al(CH2CHCH2)(CH3)2(g) + 0.06 CH3CHCH2(g) + 72 C2H2(g) + 3 CO(g) + 180 H2(g) + 0.063 CH3(g) + 0.58 CH4(g)", "route": "One closed route along that cycle's net flows, for one unit of Ir2Al9. Others run beside it, so its net reaction needn't be the balance.", "net": {"reaction": "2 Ir(CH2CHCH2)(CO)3(g) + 9 AlH(CH3)2(g) → Ir2Al9(s) + 12 C2H2(g) + 6 CO(g) + 49/2 H2(g)", "electronic energy, and free energy at 200, 300 and 400 °C with each gas at 1 bar, in eV": {"rev-vdW-DF2": [29.31, 8.05, 4.48, 0.88], "r²SCAN+rVV10": [32.08, 10.82, 7.25, 3.65], "optB88-vdW": [29.57, 8.31, 4.74, 1.14], "RPBE": [28.93, 7.67, 4.1, 0.5]}, "agreement": "The functionals agree on the sign at 300 °C, where they differ by up to 3.15 eV, or 61% of its mean size.", "by_other_methods": {"about": "Enthalpy at 298 K, partly from measurement. The gases and the solid's free atoms are in each method, in Gaussians, with rev-vdW-DF2's vibrations. The atoms condense by their elements' measured enthalpies of sublimation (CRC Handbook, 2000), and a compound forms from its elements in rev-vdW-DF2. It has no spin–orbit coupling, whose lowering of a heavy atom would put deposition further downhill. No rate or simulation uses it. Against the tabulated enthalpies of 12 reductions of gaseous halides and oxides by H₂, the mean absolute error was 0.46 eV (20% of the mean size) in ωB97M-V, 0.55 (23%) in ωB97M(2) and 0.35 (15%) in CCSD(T). So ωB97M-V missed our pass mark (0.5 eV and 15%). On the 26 reactions by which the slabs' methods were checked, the mean absolute error was 0.72 eV (21% of the mean size) in ωB97M-V, 0.85 (25%) in ωB97M(2) and 0.32 (9.4%) in CCSD(T). On the 3 that burn ligands, the mean absolute error was 1.68 eV (2.7% of the mean size) in ωB97M-V, 1.68 (2.7%) in ωB97M(2) and 0.32 (2.1%) in CCSD(T) (on the 1 that gave a value). No scored case had Rh or Ir.", "enthalpy_at_25_°C_eV": {"CCSD(T)": 23.7, "ωB97M-V": 25.79, "ωB97M(2)": 26.63}}}, "doses": [{"dose": "Ir(CH2CHCH2)(CO)3", "sum": "2 Ir(CH2CHCH2)(CO)3(g) + 9 Al* → Ir2Al9(s) + 2 CHCHCH* + 6 CO(g) + 2 H2(g)", "steps": [{"step": "Ir(CH2CHCH2)(CO)3(g) → Ir(CH2CHCH2)(CO)3*", "times": "2", "rev-vdW-DF2": [-3.61, 0.0, 3.7, 3.6, 3.6], "r²SCAN+rVV10": [-4.06, 0.0, 3.7, 3.6, 3.6], "optB88-vdW": [-3.5, 0.0, 3.7, 3.6, 3.6], "RPBE": [-1.69, 0.0, 3.7, 3.6, 3.6]}, {"step": "Ir(CH2CHCH2)(CO)3* → Ir(CO)3* + CH2CHCH2*", "times": "2", "rev-vdW-DF2": [-0.46, 0.47, 9.1, 10.0, 10.6], "r²SCAN+rVV10": [-0.47, 0.56, 8.2, 9.2, 9.9], "optB88-vdW": [-0.42, 0.36, 10.3, 10.9, 11.4], "RPBE": [-0.65, 0.27, 11.2, 11.7, 12.1], "bonds_at_the_saddle": "Ir–C 3.47 Å", "log10_prefactor": 14.1}, {"step": "Ir(CO)3* → Ir(CO)2* + CO*", "times": "2", "rev-vdW-DF2": [-0.51, 0.12, 11.4, 11.6, 11.8], "r²SCAN+rVV10": [-0.62, 0.09, 11.7, 11.9, 12.0], "optB88-vdW": [-0.56, 0.11, 11.5, 11.7, 11.9], "RPBE": [-0.68, 0.1, 11.6, 11.8, 12.0], "bonds_at_the_saddle": "Ir–C 2.55 Å", "log10_prefactor": 12.7}, {"step": "Ir(CO)2* → Ir(CO)* + CO*", "times": "2", "rev-vdW-DF2": [0.03, 0.57, 6.6, 7.6, 8.3], "r²SCAN+rVV10": [0.0, 0.54, 6.9, 7.8, 8.5], "optB88-vdW": [0.04, 0.63, 5.9, 7.1, 7.8], "RPBE": [0.02, 0.74, 4.8, 6.1, 7.0], "bonds_at_the_saddle": "Ir–C 2.59 Å", "log10_prefactor": 12.6}, {"step": "CH2CHCH2* → CH2CHCH* + H*", "times": "2", "rev-vdW-DF2": [0.25, 0.9, 4.9, 6.3, 7.4], "r²SCAN+rVV10": [0.22, 0.88, 5.1, 6.5, 7.5], "optB88-vdW": [0.27, 0.94, 4.4, 6.0, 7.1], "RPBE": [0.29, 0.93, 4.6, 6.1, 7.2], "bonds_at_the_saddle": "C–H 1.45 Å", "log10_prefactor": 14.3}, {"step": "CH2CHCH* → CHCHCH* + H*", "times": "2", "rev-vdW-DF2": [-0.42, 0.36, 10.5, 11.0, 11.4], "r²SCAN+rVV10": [-0.5, 0.29, 11.3, 11.7, 11.9], "optB88-vdW": [-0.4, 0.44, 9.7, 10.3, 10.8], "RPBE": [-0.44, 0.38, 10.3, 10.9, 11.2], "bonds_at_the_saddle": "C–H 1.51 Å", "log10_prefactor": 14.2}, {"step": "Ir(CO)* → Ir* + CO*", "times": "2", "rev-vdW-DF2": [0.16, 0.66, 5.6, 6.8, 7.7], "r²SCAN+rVV10": [0.14, 0.62, 6.0, 7.2, 8.0], "optB88-vdW": [0.18, 0.73, 4.9, 6.2, 7.2], "RPBE": [0.21, 0.85, 3.6, 5.1, 6.2], "bonds_at_the_saddle": "Ir–C 2.38 Å", "log10_prefactor": 12.6}, {"step": "CO* → CO(g)", "times": "6", "rev-vdW-DF2": [2.19, 2.19, -6.7, -2.8, -0.1], "r²SCAN+rVV10": [2.42, 2.42, -9.0, -4.7, -1.7], "optB88-vdW": [2.11, 2.11, -5.8, -2.0, 0.6], "RPBE": [1.85, 1.85, -3.1, 0.2, 2.5], "log10_prefactor": 16.5}, {"step": "2 H* → H2*, with no saddle by assumption", "times": "2", "note": "Many starts of H2* fell apart as they relaxed on the learned potential PET-MAD, so the simulation lets it split and rejoin with no saddle, beside any path that has one. DFT didn't test that.", "reaction_energy_eV": {"rev-vdW-DF2": 1.2, "r²SCAN+rVV10": 1.43, "optB88-vdW": 1.09, "RPBE": 1.04}}, {"step": "H2* → H2(g)", "times": "2", "rev-vdW-DF2": [0.04, 0.04, 11.7, 11.6, 11.5], "r²SCAN+rVV10": [0.04, 0.04, 11.7, 11.6, 11.5], "optB88-vdW": [0.06, 0.06, 11.5, 11.5, 11.4], "RPBE": [-0.01, 0.0, 12.2, 12.0, 11.9], "log10_prefactor": 11.9}, {"step": "Ir* → Ir(s)", "times": "2", "reaction_energy_eV": {"rev-vdW-DF2": -1.71, "r²SCAN+rVV10": -1.82, "optB88-vdW": -1.55, "RPBE": -1.53}}, {"step": "2/9 Ir(s) + Al* → 1/9 Ir2Al9(s)", "times": "9", "reaction_energy_eV": {"rev-vdW-DF2": 0.24, "r²SCAN+rVV10": 0.26, "optB88-vdW": 0.23, "RPBE": 0.05}}]}, {"dose": "AlH(CH3)2", "sum": "9 AlH(CH3)2(g) + 2 CHCHCH* → 9 Al* + 12 C2H2(g) + 45/2 H2(g)", "steps": [{"step": "AlH(CH3)2(g) → AlH(CH3)2*", "times": "9", "rev-vdW-DF2": [-2.85, 0.0, 3.7, 4.8, 4.9], "r²SCAN+rVV10": [-3.22, 0.0, 2.7, 4.1, 4.8], "optB88-vdW": [-2.78, 0.0, 3.6, 4.7, 4.9], "RPBE": [-2.13, 0.0, 4.6, 5.0, 4.9]}, {"step": "AlH(CH3)2* → Al(CH3)2* + H*, with no saddle by assumption", "times": "9", "note": "Many starts of AlH(CH3)2* fell apart as they relaxed on the learned potential PET-MAD, so the simulation lets it split and rejoin with no saddle, beside any path that has one. DFT didn't test that.", "reaction_energy_eV": {"rev-vdW-DF2": -0.04, "r²SCAN+rVV10": -0.11, "optB88-vdW": 0.06, "RPBE": 0.06}}, {"step": "Al(CH3)2* → Al(CH3)* + CH3*", "times": "9", "rev-vdW-DF2": [-0.39, 0.22, 11.0, 11.3, 11.6], "r²SCAN+rVV10": [-0.37, 0.15, 11.7, 11.9, 12.1], "optB88-vdW": [-0.41, 0.28, 10.4, 10.8, 11.1], "RPBE": [-0.46, 0.29, 10.2, 10.7, 11.0], "bonds_at_the_saddle": "Al–C 3.54 Å", "log10_prefactor": 13.2}, {"step": "CHCHCH* → C2H2* + CH*", "times": "2", "rev-vdW-DF2": [0.21, 1.34, -0.8, 1.5, 3.2], "r²SCAN+rVV10": [0.02, 1.31, -0.5, 1.8, 3.4], "optB88-vdW": [0.35, 1.47, -2.3, 0.4, 2.2], "RPBE": [0.33, 1.5, -2.6, 0.1, 2.0], "bonds_at_the_saddle": "C–C 2.13 Å", "log10_prefactor": 13.3}, {"step": "Al(CH3)* → Al* + CH3*", "times": "9", "rev-vdW-DF2": [0.83, 1.61, -4.8, -1.8, 0.3], "r²SCAN+rVV10": [0.93, 1.88, -7.7, -4.2, -1.7], "optB88-vdW": [0.87, 1.64, -5.1, -2.0, 0.1], "RPBE": [1.12, 1.93, -8.1, -4.6, -2.1], "bonds_at_the_saddle": "Al–C 2.67 Å", "log10_prefactor": 12.4}, {"step": "CH3* → CH2* + H*", "times": "18", "rev-vdW-DF2": [-0.05, 0.48, 8.1, 8.8, 9.3], "r²SCAN+rVV10": [-0.17, 0.39, 9.1, 9.6, 10.0], "optB88-vdW": [0.07, 0.62, 6.6, 7.6, 8.2], "RPBE": [0.08, 0.59, 7.0, 7.8, 8.5], "bonds_at_the_saddle": "C–H 1.55 Å", "log10_prefactor": 13.0}, {"step": "CH2* → CH* + H*", "times": "18", "rev-vdW-DF2": [-0.15, 0.59, 7.9, 8.8, 9.5], "r²SCAN+rVV10": [-0.21, 0.63, 7.5, 8.5, 9.2], "optB88-vdW": [-0.09, 0.59, 7.9, 8.8, 9.5], "RPBE": [-0.16, 0.7, 6.7, 7.9, 8.7], "bonds_at_the_saddle": "C–H 1.48 Å", "log10_prefactor": 14.0}, {"step": "2 CH* → C2H2*", "times": "10", "rev-vdW-DF2": [-1.17, 0.81, 3.3, 4.8, 5.9], "r²SCAN+rVV10": [-1.2, 0.86, 2.7, 4.4, 5.5], "optB88-vdW": [-1.25, 0.73, 4.1, 5.5, 6.5], "RPBE": [-1.05, 0.98, 1.5, 3.4, 4.7], "bonds_at_the_saddle": "C–C 2.18 Å", "log10_prefactor": 12.0}, {"step": "C2H2* → C2H2(g)", "times": "12", "rev-vdW-DF2": [2.75, 2.75, -11.4, -6.5, -3.0], "r²SCAN+rVV10": [3.1, 3.1, -15.1, -9.5, -5.6], "optB88-vdW": [2.6, 2.6, -9.8, -5.1, -1.8], "RPBE": [2.08, 2.08, -4.2, -0.5, 2.1], "log10_prefactor": 17.7}, {"step": "2 H* → H2*, with no saddle by assumption", "times": "45/2", "values": "as above"}, {"step": "H2* → H2(g)", "times": "45/2", "values": "as above"}]}]}, "competing_reactions": {"fastest_steps_of_each_reactant_and_ligand": {"Ir(CH2CHCH2)(CO)3*": [{"step": "Ir(CH2CHCH2)(CO)3* → Ir(CO)3* + CH2CHCH2*", "values": "as above"}, {"step": "Ir(CH2CHCH2)(CO)3* → Ir(CH2CHCH2)(CO)2* + CO*", "rev-vdW-DF2": [-0.88, 0.51, 7.7, 8.6, 9.2], "r²SCAN+rVV10": [-1.01, 0.5, 7.8, 8.7, 9.3], "optB88-vdW": [-0.86, 0.53, 7.5, 8.4, 9.1], "RPBE": [-1.22, 0.48, 8.0, 8.9, 9.4], "bonds_at_the_saddle": "Ir–C 2.60 Å", "log10_prefactor": 13.1}, {"step": "Ir(CH2CHCH2)(CO)3* + H* → Ir(CO)3* + CH3CHCH2*", "note": "Its top isn't a converged saddle, but is held where a learned potential's was.", "rev-vdW-DF2": [-0.2, 0.77, 5.9, 7.2, 8.2], "r²SCAN+rVV10": [-0.17, 0.87, 4.8, 6.3, 7.4], "optB88-vdW": [-0.24, 0.71, 6.6, 7.8, 8.7], "RPBE": [-0.54, 0.64, 7.3, 8.4, 9.2], "log10_prefactor": 14.0}, {"step": "Ir(CH2CHCH2)(CO)3* → Ir(CH2CHCH2)(CO)3(g)", "rev-vdW-DF2": [3.61, 3.61, -17.9, -11.3, -6.7], "r²SCAN+rVV10": [4.06, 4.06, -22.7, -15.3, -10.1], "optB88-vdW": [3.5, 3.5, -16.7, -10.3, -5.9], "RPBE": [1.69, 1.69, 2.6, 5.6, 7.7], "log10_prefactor": 20.4}], "AlH(CH3)2*": [{"step": "AlH(CH3)2* → Al(CH3)2* + H*, with no saddle by assumption", "values": "as above"}, {"step": "AlH(CH3)2* → Al(CH3)2* + H*", "rev-vdW-DF2": [-0.04, 0.31, 10.5, 11.0, 11.4], "r²SCAN+rVV10": [-0.11, 0.34, 10.2, 10.7, 11.1], "optB88-vdW": [0.06, 0.33, 10.3, 10.8, 11.2], "RPBE": [0.06, 0.31, 10.4, 11.0, 11.3], "bonds_at_the_saddle": "Al–H 3.62 Å", "log10_prefactor": 13.7}, {"step": "AlH(CH3)2* → AlH(CH3)* + CH3*", "rev-vdW-DF2": [-0.35, 0.36, 8.0, 8.6, 9.1], "r²SCAN+rVV10": [-0.43, 0.28, 8.9, 9.4, 9.7], "optB88-vdW": [-0.26, 0.42, 7.4, 8.1, 8.7], "RPBE": [-0.32, 0.5, 6.5, 7.4, 8.1], "bonds_at_the_saddle": "Al–C 2.71 Å", "log10_prefactor": 11.8}, {"step": "AlH(CH3)2* → AlH(CH3)2(g)", "rev-vdW-DF2": [2.85, 2.85, -12.7, -7.6, -4.0], "r²SCAN+rVV10": [3.22, 3.22, -16.6, -10.8, -6.8], "optB88-vdW": [2.78, 2.78, -11.9, -6.9, -3.4], "RPBE": [2.13, 2.13, -5.0, -1.2, 1.4], "log10_prefactor": 17.5}], "CH2CHCH2*": [{"step": "CH2CHCH2* → CH2CHCH* + H*", "values": "as above"}], "CO*": [{"step": "CO* → CO(g)", "values": "as above"}, {"step": "CO* → C* + O*", "rev-vdW-DF2": [1.5, 2.81, -17.1, -12.0, -8.4], "r²SCAN+rVV10": [1.54, 3.0, -19.1, -13.7, -9.8], "optB88-vdW": [1.4, 2.82, -17.2, -12.1, -8.5], "RPBE": [2.09, 3.19, -21.1, -15.4, -11.3], "bonds_at_the_saddle": "C–O 1.79 Å", "log10_prefactor": 12.7}], "CH3*": [{"step": "CH3* → CH2* + H*", "values": "as above"}, {"step": "CH3* → CH3(g)", "rev-vdW-DF2": [2.04, 2.04, -4.9, -1.3, 1.1], "r²SCAN+rVV10": [1.93, 1.93, -3.6, -0.3, 2.0], "optB88-vdW": [1.99, 1.99, -4.3, -0.9, 1.5], "RPBE": [1.58, 1.58, 0.1, 2.8, 4.6], "log10_prefactor": 16.6}]}, "the_precursor_alone": {"about": "One dose and purge of the precursor on the clean face at 400 °C, in rev-vdW-DF2's simulation.", "gases_given_off_less_taken_up_per_nm2": {"CO(g)": 67, "C2H2(g)": 28, "H2(g)": 28, "Ir(CH2CHCH2)(CO)3(g)": -22, "CH3CHCH2(g)": 0.038}, "left_on_each_nm2": {"C2*": 5.6, "Ir*": 0.068}, "one_of_its_routes": "Ir(CH2CHCH2)(CO)3(g) → Ir(s) + 3/2 C2H2(g) + 3 CO(g) + H2(g)", "steps": [{"step": "Ir(CH2CHCH2)(CO)3(g) → Ir(CH2CHCH2)(CO)3*", "values": "as above"}, {"step": "Ir(CH2CHCH2)(CO)3* → Ir(CO)3* + CH2CHCH2*", "values": "as above"}, {"step": "Ir(CO)3* → Ir(CO)2* + CO*", "values": "as above"}, {"step": "Ir(CO)2* → Ir(CO)* + CO*", "values": "as above"}, {"step": "CH2CHCH2* → CH2CHCH* + H*", "values": "as above"}, {"step": "CH2CHCH* → CHCHCH* + H*", "values": "as above"}, {"step": "CHCHCH* → C2H2* + CH*", "values": "as above"}, {"step": "Ir(CO)* → Ir* + CO*", "values": "as above"}, {"step": "CO* → CO(g)", "times": "3", "values": "as above"}, {"step": "2 CH* → C2H2*", "times": "1/2", "values": "as above"}, {"step": "C2H2* → C2H2(g)", "times": "3/2", "values": "as above"}, {"step": "2 H* → H2*, with no saddle by assumption", "values": "as above"}, {"step": "H2* → H2(g)", "values": "as above"}, {"step": "Ir* → Ir(s)", "values": "as above"}]}, "by_thermodynamics": {"about": "Each reactant's most favourable overall reaction by itself or with the film, whatever its rate, among the calculated solids and this network's gases, by rev-vdW-DF2's free energy at 300 °C.", "Ir(CH2CHCH2)(CO)3": {"reaction": "2 IrAl(s) + Ir(CH2CHCH2)(CO)3(g) → Al2O3(s) + 3 Ir(s) + 19/4 C(s) + 5/4 CH4(g)", "electronic energy, and free energy at 200, 300 and 400 °C with each gas at 1 bar, in eV": {"rev-vdW-DF2": [-10.09, -9.28, -9.12, -8.95], "r²SCAN+rVV10": [-10.71, -9.9, -9.74, -9.56], "optB88-vdW": [-10.53, -9.72, -9.56, -9.38], "RPBE": [-6.9, -6.1, -5.93, -5.76]}, "agreement": "The functionals agree on the sign at 300 °C, where they differ by up to 3.81 eV, or 44% of its mean size."}, "AlH(CH3)2": {"reaction": "1/2 IrAl(s) + AlH(CH3)2(g) → 1/2 IrAl3(s) + 1/4 C(s) + 7/4 CH4(g)", "electronic energy, and free energy at 200, 300 and 400 °C with each gas at 1 bar, in eV": {"rev-vdW-DF2": [-1.92, -1.93, -1.95, -1.97], "r²SCAN+rVV10": [-2.09, -2.1, -2.12, -2.14], "optB88-vdW": [-1.79, -1.79, -1.82, -1.84], "RPBE": [-1.88, -1.88, -1.91, -1.93]}, "agreement": "The functionals agree on the sign at 300 °C, where they differ by up to 0.30 eV, or 15% of its mean size."}}, "decomposition_in_the_gas": {"method": "Single points in Gaussian bases in our DFT code, on PBE0-D3(BJ) structures, for the single steps that a search with the learned potential OrbMol-v2 found likeliest. Saddles have transition-state theory's rates, and bonds that break without one a ceiling, from rejoining at every collision. The rates are for 10 Pa of the vapour in 100 Pa of N2, and are forward ones alone, so less is lost where the products rejoin. Surfaces, chains and routes of several steps aren't counted, and can be far faster. Against 5 measured rates of silanes' and aluminium alkyls' eliminations at high pressure, the rates were off by a mean factor of 18.1 in ωB97M-V, 19.8 in PBE0-D3(BJ) and 86.0 in r²SCAN-D4. As free-energy barriers, in ωB97M-V, 8 differences between them of over 0.2 eV (0.68 on average) were 29% off, and 100% had the right sign. So ωB97M-V missed our pass mark (tenfold, with differences under 50% off and 85% right in sign). No transition metal's rate was checked, nor the slowing at low pressure. These rates aren't in the simulation.", "Ir(CH2CHCH2)(CO)3": {"fastest_at_400_°C": "Ir(CH2CHCH2)(CO)3 → Ir(CH2CHCH2)(CO)2 + CO", "log10 of a ceiling on the calculated channels' forward rate per second at 200, 300 and 400 °C": {"ωB97M-V": [6.3, 6.6, 6.7], "PBE0-D3(BJ)": [5.6, 6.2, 6.6], "r²SCAN-D4": [5.3, 6.1, 6.5], "ωB97M(2)": [5.9, 6.4, 6.7], "CCSD(T)": [6.3, 6.7, 6.7]}}, "AlH(CH3)2": {"fastest_at_400_°C": "AlH(CH3)2 → AlH(CH3) + CH3", "log10 of a ceiling on the calculated channels' forward rate per second at 200, 300 and 400 °C": {"ωB97M-V": [-20.9, -14.0, -9.5], "PBE0-D3(BJ)": [-19.9, -12.5, -7.8], "r²SCAN-D4": [-18.8, -11.5, -6.9], "ωB97M(2)": [-21.1, -13.9, -9.3], "CCSD(T)": [-20.2, -13.2, -8.7]}, "notes_on_the_results": {"doubts": ["The splitting of Al2H2(CH3)4 or Al3H3(CH3)6 isn't counted as decomposition. In ωB97M-V, under 0.1% of the formula units in 10 Pa are single AlH(CH3)2 at 100 °C, and 99.9% at 400 °C. The total lacks their reactions with each other, and the oligomers' own channels."]}}}}, "simulated_growth": {"about": "Simulated every 25 °C. Growth is the metal's atoms a nm² in the last cycle, and counts from 0.15. It's unlimited, as in chemical vapour deposition, if it's over 30 or if a dose of the precursor by itself still deposits over a quarter as much after 200 to 1,900 s of it, on the shared steps, which lack any traps or routes that this cycle's add. That deposit may then still be changing, by tenfold or more. What one reactant deposits otherwise is named at about that share, and etching is a net loss of the metal. Such rates assume an endless supply of gas. Self-limited growth needn't be saturated, since the cycle may clear the residues that stop a reactant by itself. A window is where growth is self-limited, the metal's share of the deposit is within 9 at.% of the film's, the precursor doesn't go on depositing with its residues, and no foreign solid is named. One is named only if it's favoured at the end of every dose (in unlimited growth, of the precursor's), among the elements and the incomplete set of compounds, nearly all binary, that were calculated. The face also has to hold over one atom a nm² of each of its foreign elements, even if only in whole ligands, so a solid may be favoured within a window too. Of several, the one that gains most for each of its atoms is named, though another may be more stable. All four functionals put every checked deposition from a halide, a carbonyl or RuO4 too far uphill, by about half of its enthalpy's mean size, so a lack of growth, or etching, may be false even where they agree.", "doubt": "Any metal from the precursor by itself grows at this compound face's rates, though it would soon cover the face, so such growth may be false. The precursor's carbon has no sink in the model's main runs, so any that stays shuts the face, and limits the growth by assumption. A lack of deposition by the precursor alone, or a window's upper end, is therefore no sign that it's stable. In the other limit, if its carbon can also become graphite with no barrier, which may be too easy, the precursor alone first goes on depositing at 275 °C in rev-vdW-DF2. Only bare C atoms and chains become graphite, so any other fragments can jam the face, and delay that by over 100 K.", "rev-vdW-DF2": {"outcomes": {"50 to 75 °C": "no growth of IrAl", "100 to 250 °C": "no growth of IrAl, with solid C favoured", "275 °C": "no growth of IrAl, with solid C favoured; the co-reactant by itself, from the clean face, goes on depositing its own metal", "300 to 325 °C": "the cycles deposit an excess of the co-reactant's metal, with solid C favoured; the co-reactant by itself, from the clean face, goes on depositing its own metal", "350 °C": "unlimited growth, off the film's composition, with solid C favoured; the co-reactant by itself, from the clean face, goes on depositing its own metal", "375 to 525 °C": "the cycles deposit an excess of the co-reactant's metal, off the film's composition, with solid C favoured; the co-reactant by itself, from the clean face, goes on depositing its own metal", "550 to 650 °C": "the cycles deposit an excess of the co-reactant's metal, with solid C favoured; the co-reactant by itself, from the clean face, goes on depositing its own metal"}, "°C": [100, 150, 200, 250, 300, 350, 400], "Ir in a cycle": [0.026, 0, 0, 0.06, 0.079, 0.26, 0.3], "Al in a cycle": [0, 0, 0, 0.063, 2.1, 18, 150], "Ir from the precursor alone, with no sink for its carbon": [0.013, 0, 0, 0.018, 0.082, 0.068, 0.028], "Ir from the precursor alone, if its residues can form solids, and its carbon graphite, with no barrier": [0.013, 0, 0, 0.018, 4.1, 5.8, 23], "atoms from AlH(CH3)2 alone, in one dose after a long exposure of the clean face": [0, 0, 0, 0.085, 1.9, 18, 150], "still_changing_in_the_last_cycle": "275 °C", "earlier_cycles_that_did_grow_where_the_last_doesn't,_if_ten_or_more": {"125 °C": 12}, "C left in broken ligands by its first dose": [1.1, 7.8, 12, 12, 12, 12, 11], "at_275_°C_where_the_cycles_give_no_growth": {"left_on_each_nm2": {"Al*": 16, "Al(CH3)*": 7.7, "C2*": 4.0, "CHCHCH*": 1.3}, "most_limiting_step": "Ir(CH2CHCH2)(CO)3* → Ir(CH2CHCH2)(CO)2* + CO*, in the dose and purge of Ir(CH2CHCH2)(CO)3. Its barrier on the bare face is 0.51 eV. Made ten times faster both ways, it raises the growth a few cycles later from 0.088 to 0.17, the most of 26 tried that pile up no residue. Over the last 20 of 200 more cycles the mean growth is 0.26 with that haste, and 0.088 without."}}, "r²SCAN+rVV10": {"outcomes": {"50 to 125 °C": "no growth of IrAl", "150 to 325 °C": "no growth of IrAl, with solid C favoured", "350 to 375 °C": "no growth of IrAl, with solid C favoured; the co-reactant by itself, from the clean face, goes on depositing its own metal", "400 °C": "the cycles deposit an excess of the co-reactant's metal, with solid C favoured; the co-reactant by itself, from the clean face, goes on depositing its own metal", "425 to 475 °C": "unlimited growth, off the film's composition, with solid C favoured; the co-reactant by itself, from the clean face, goes on depositing its own metal", "500 °C": "unlimited growth, with solid C favoured; the co-reactant by itself, from the clean face, goes on depositing its own metal", "525 to 650 °C": "unlimited growth, off the film's composition, with solid C favoured; the co-reactant by itself, from the clean face, goes on depositing its own metal"}, "°C": [100, 150, 200, 250, 300, 350, 400], "Ir in a cycle": [0, 0, 0, 0.035, 0.13, 0.098, 0.15], "Al in a cycle": [0, 0, 0, 0, 0.012, 0.24, 3.0], "Ir from the precursor alone, with no sink for its carbon": [0, 0.012, 0, 0.0068, 0.14, 0.1, 0.13], "Ir from the precursor alone, if its residues can form solids, and its carbon graphite, with no barrier": [0, 0.012, 0, 0.0068, 4.2, 5.1, 15], "atoms from AlH(CH3)2 alone, in one dose after a long exposure of the clean face": [0, 0, 0, 0, 0, 0.17, 2.2], "still_changing_in_the_last_cycle": "350 °C", "earlier_cycles_that_did_grow_where_the_last_doesn't,_if_ten_or_more": {"150 °C": 11, "275 °C": 29}, "C left in broken ligands by its first dose": [3.4, 12, 12, 12, 12, 12], "at_375_°C_where_the_cycles_give_no_growth": {"left_on_each_nm2": {"Al*": 16, "Al(CH3)*": 8.2, "C2*": 5.9}, "most_limiting_step": "Ir(CH2CHCH2)(CO)3* → Ir(CH2CHCH2)(CO)2* + CO*, in the dose and purge of Ir(CH2CHCH2)(CO)3. Its barrier on the bare face is 0.50 eV. Made ten times faster both ways, it raises the growth a few cycles later from 0.09 to 0.55, the most of 26 tried that pile up no residue. Over the last 20 of 200 more cycles the mean growth is 0.55 with that haste, and 0.09 without."}}, "optB88-vdW": {"outcomes": {"50 to 75 °C": "no growth of IrAl", "100 to 250 °C": "no growth of IrAl, with solid C favoured", "275 °C": "no growth of IrAl, with solid C favoured; the co-reactant by itself, from the clean face, goes on depositing its own metal", "300 to 325 °C": "unlimited growth, off the film's composition, with solid C favoured; the co-reactant by itself, from the clean face, goes on depositing its own metal", "350 to 650 °C": "the cycles deposit an excess of the co-reactant's metal, with solid C favoured; the co-reactant by itself, from the clean face, goes on depositing its own metal"}, "°C": [100, 150, 200, 250, 300, 350, 400], "Ir in a cycle": [0.021, 0, 0, 0.011, 0.2, 0.0062, 0], "Al in a cycle": [0, 0, 0, 0.011, 1.2, 11, 90], "Ir from the precursor alone, with no sink for its carbon": [0.013, 0, 0, 0, 0.08, 0.12, 0], "Ir from the precursor alone, if its residues can form solids, and its carbon graphite, with no barrier": [0.013, 0, 0, 0, 0.083, 8.1], "atoms from AlH(CH3)2 alone, in one dose after a long exposure of the clean face": [0, 0, 0, 0, 1.1, 11, 90], "still_changing_in_the_last_cycle": "100, 275 and 325 to 350 °C", "earlier_cycles_that_did_grow_where_the_last_doesn't,_if_ten_or_more": {"125 °C": 13}, "C left in broken ligands by its first dose": [0.3, 6.4, 12, 12, 12, 10, 8.0], "at_275_°C_where_the_cycles_give_no_growth": {"left_on_each_nm2": {"Al*": 10, "Al(CH3)*": 7.8, "CHCHCH*": 4.0, "C2*": 0.15}, "most_limiting_step": "CHCHCH* → C2H2* + CH*, in the dose and purge of AlH(CH3)2. Its barrier on the bare face is 1.47 eV. Made ten times faster both ways, it raises the growth a few cycles later from 0.054 to 0.26, the most of 25 tried that pile up no residue. Over the last 20 of 200 more cycles the mean growth is 0.37 with that haste, and 0.052 without."}}, "RPBE": {"outcomes": {"50 to 275 °C": "no growth of IrAl, with solid C favoured", "300 °C": "self-limited growth, off the film's composition, with solid C favoured", "325 to 350 °C": "unlimited growth, off the film's composition, with solid C favoured", "375 °C": "no growth of IrAl, with solid C favoured; the co-reactant by itself, from the clean face, goes on depositing its own metal", "400 to 650 °C": "the cycles deposit an excess of the co-reactant's metal, with solid C favoured; the co-reactant by itself, from the clean face, goes on depositing its own metal"}, "°C": [100, 150, 200, 250, 300, 350, 400], "Ir in a cycle": [0, 0.0069, 0, 0, 0.25, 0.8, 0], "Al in a cycle": [0, 0, 0, 0, 0, 0.089, 1.2], "Ir from the precursor alone, with no sink for its carbon": [0.014, 0, 0.019, 0, 0.06, 0.89, 0], "Ir from the precursor alone, if its residues can form solids, and its carbon graphite, with no barrier": [0.014, 0, 0.019, 0, 0.06, 1.9, 7.1], "atoms from AlH(CH3)2 alone, in one dose after a long exposure of the clean face": [0, 0, 0, 0, 0, 0.061, 0.84], "still_changing_in_the_last_cycle": "175 and 325 to 375 °C", "earlier_cycles_that_did_grow_where_the_last_doesn't,_if_ten_or_more": {"375 °C": 59}, "C left in broken ligands by its first dose": [12, 12, 12, 7.0, 2.0], "at_275_°C_where_the_cycles_give_no_growth": {"left_on_each_nm2": {"Al(CH3)*": 7.4, "CHCHCH*": 3.9, "Ir*": 0.073}, "most_limiting_step": "CHCHCH* → C2H2* + CH*, in the dose and purge of AlH(CH3)2. Its barrier on the bare face is 1.50 eV. Made ten times faster both ways, it raises the growth a few cycles later from 0.037 to 0.62, the most of 16 tried that pile up no residue. Over the last 20 of 200 more cycles the mean growth is 0.55 with that haste, and 0.037 without."}}, "rev-vdW-DF2, if every adsorbate crowds every other": {"50 to 100 °C": "no growth of IrAl", "125 to 250 °C": "no growth of IrAl, with solid C favoured", "275 °C": "no growth of IrAl, with solid C favoured; the co-reactant by itself, from the clean face, goes on depositing its own metal", "300 to 425 °C": "the cycles deposit an excess of the co-reactant's metal, with solid C favoured; the co-reactant by itself, from the clean face, goes on depositing its own metal", "450 °C": "the cycles deposit an excess of the co-reactant's metal, off the film's composition, with solid C favoured; the co-reactant by itself, from the clean face, goes on depositing its own metal", "475 to 650 °C": "unlimited growth, off the film's composition, with solid C favoured; a dose converts or removes nearly all of the main solid within reach, so the amounts may depend on that assumed depth; the co-reactant by itself, from the clean face, goes on depositing its own metal"}}, "one_simulated_cycle": {"about": "Cycle 23 of rev-vdW-DF2's simulation at 350 °C, on each nm². Only the largest amounts are given.", "doses": [{"dose": "Ir(CH2CHCH2)(CO)3", "gases_given_off_less_taken_up": {"CO(g)": 0.77, "Ir(CH2CHCH2)(CO)3(g)": -0.26, "H2(g)": 0.24, "C2H2(g)": 0.18}, "left_after_its_purge": {"Al*": 16, "C2*": 5.8, "Al(CH3)*": 5.7, "Al(CH2CHCH2)*": 0.11, "CHCHCH*": 0.066}, "change_in_solids": {"Al(s)": -1.1, "Ir2Al9(s)": 0.12}}, {"dose": "AlH(CH3)2", "gases_given_off_less_taken_up": {"H2(g)": 45, "C2H2(g)": 18, "AlH(CH3)2(g)": -18, "CH4(g)": 0.15, "Al(CH2CHCH2)(CH3)2(g)": 0.031, "[AlH(CH3)2]2(g)": -0.024, "CH3(g)": 0.016}, "left_after_its_purge": {"Al*": 16, "C2*": 5.8, "Al(CH3)*": 5.7, "AlH*": 0.2}, "change_in_solids": {"Al(s)": 18}}]}, "simulated_window_up_to_400_°C": {"rev-vdW-DF2": "none", "r²SCAN+rVV10": "none", "optB88-vdW": "none", "RPBE": "none", "agreement": "No functional has one.", "rev-vdW-DF2, if every adsorbate crowds every other": "none", "self-limited growth, without the window's other conditions": {"rev-vdW-DF2": "none", "r²SCAN+rVV10": "none", "optB88-vdW": "none", "RPBE": "300 °C"}}}